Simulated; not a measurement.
{"formula": "MgRhPtSn", "space_group": "I-4m2", "property": "electric field gradients and quadrupole couplings", "method": {"name": "r²SCAN", "program": "dft", "known_error": "These runs use's own PAW data, which differ from the ground state's."}, "notes": ["The gradients are for atoms at rest. Vzz is the tensor's principal value of largest size. A coupling is the size of eQVzz/h, for the isotope's tabulated quadrupole moment Q (Stone, IAEA, INDC(NDS)-0833, 2021).", "Spin–orbit coupling is left out, which can move the gradients at and beside Pt and Sn. In our tests it moved some heavy elements' by next to nothing, and Bi's in Bi₂Se₃ by over half.", "We haven't compared a gradient at Pt with measurement, so the known error doesn't cover it."], "caution": "Some of these results are doubtful; see the notes after them.", "structure": {"cell": {"a": 4.223, "c": 7.225}, "sites": [["Mg", "2a", 0, 0, 0], ["Rh", "2c", 0, 0.5, 0.25], ["Pt", "2d", 0, 0.5, 0.75], ["Sn", "2b", 0, 0, 0.5]], "relaxed_in": "r²SCAN", "starting_structure": "a calculated one from the Alexandria database"}, "values": {"sites": {"Mg": {"Vzz_1e21_V_per_m2": -0.73, "asymmetry": 0.0, "isotope": "25Mg", "quadrupole_coupling_size_MHz": 3.52, "highest_NQR_line_MHz": 1.06}, "Rh": {"Vzz_1e21_V_per_m2": 2.59, "asymmetry": 0.0}, "Pt": {"Vzz_1e21_V_per_m2": 14.2, "asymmetry": 0.0, "Vzz_axis": "along c"}, "Sn": {"Vzz_1e21_V_per_m2": -2.73, "asymmetry": 0.0}}}, "ground_state": {"method": "r²SCAN", "program": "dft", "energy_above_hull_meV_per_atom": 59, "magnetic_order": "none"}, "notes_on_the_results": {"notes": ["By Löwdin's projections in the DFT code, Pt's d orbitals hold 9.20 electrons, and dxy + dx²−y² − (dxz + dyz)/2 − dz² is −0.03, with z along the axis of Vzz. These counts move charge from anions to cations, so they compare only between sites with like neighbours, and to about 0.03 electron. A positive imbalance makes Vzz more positive, but uneven p orbitals, which aren't counted, often outweigh it.", "The gradient at Pt is what is left of large parts that cancel.", "At Mg, Rh and Sn, a coarser mesh of k-points may change the gradient by up to a quarter, or by 0.04 × 10²¹ V/m² where it is small."]}, "run_times": {"this_property": ["r²SCAN single point with electric field gradients (4 atoms, 16,000 k-points): 4.1 min on 4 vCPUs (Intel Xeon).", "r²SCAN single point with electric field gradients on a coarser k-mesh as a check (4 atoms, 19×19×19 k-mesh): 47 s on 4 vCPUs (Intel Xeon).", "r²SCAN single point (4 atoms, 3,456 k-points): 27 s on 4 vCPUs (AMD EPYC).", "Together these used 21 vCPU-minutes."]}}